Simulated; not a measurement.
{"formula": "C2H7N4O5PZn", "space_group": "P2_1/c", "property": "orbital make-up of the electronic states", "method": {"name": "r²SCAN+rVV10, with Löwdin's projections of the states", "program": "our DFT code", "known_error": "In our tests on 61 crystals, our DFT code and VASP agreed within 0.05 eV on a centre and 1 point on a share nine times in ten, but another choice of orbitals often changes a share by 10 to 60% of itself, and typically moves a centre by 0.1 eV, or by 0.3 for an early metal's d and 0.7 for a metal's p."}, "notes": ["Our DFT code projects the states on free atoms' orbitals, made orthogonal by Löwdin's method, and our own script averages over energy, so counts and shares are approximate.", "A shell's centre is the mean energy of the middle 80% of its filled states, over all its element's atoms, and its marks are the means around their 10% and 90% points. Its count includes its share of the bonds, so a formally empty shell has one too.", "In our tests against measurement (in arXiv:1505.05245 and arXiv:2007.11150), r²SCAN put the d states of Zn and Cd 1.6 to 3.2 eV too high.", "Energies are from the valence-band top, and states are counted down to −12 eV, or −17 for Zn 3d. A shell may have gaps between its marks, so its centre is a mean and needn't be a level. Weight in a distant band can pull a mark far out, and the centre too.", "The shares of the highest filled and the lowest empty state are means over any states that are degenerate with them. Those within 0.3 eV can differ, since a flatter band nearby can outweigh that state.", "The rest of the states lies in shells that aren't named, such as most elements' outer s, or in no orbital, as between the atoms. Most metals' empty p shells aren't projected on, so their neighbours' counts and shares take in part of that weight.", "The remaining notes are on the crystal's structure and ground state.", "The gap in r²SCAN+rVV10 is typically 20 to 30% too narrow, by our tests."], "caution": "Some of these results are doubtful; see the notes after them.", "values": {"filled_shells": {"Zn 3d": {"electrons_per_atom": 9.9, "centre_eV": -4.03, "lower_mark_eV": -5.7, "upper_mark_eV": -2.0}, "C 2p": {"electrons_per_atom": 1.8, "centre_eV": -6.34, "lower_mark_eV": -10.0, "upper_mark_eV": -4.1}, "P 3p": {"electrons_per_atom": 1.1, "centre_eV": -4.86, "lower_mark_eV": -6.5, "upper_mark_eV": -2.2}, "O 2p": {"electrons_per_atom": 5.1, "centre_eV": -2.74, "lower_mark_eV": -6.6, "upper_mark_eV": -0.4}, "N 2p": {"electrons_per_atom": 4.1, "centre_eV": -5.22, "lower_mark_eV": -10.0, "upper_mark_eV": -0.6}, "H 1s": {"electrons_per_atom": 0.5, "centre_eV": -7.56, "lower_mark_eV": -10.3, "upper_mark_eV": -5.5}}, "shares_within_0.3_eV_of_the_valence_band_top_percent": {"O 2p": 79, "N 2p": 15, "Zn 3d": 5, "the rest": 1}, "shares_within_0.3_eV_of_the_conduction_band_bottom_percent": {"C 2p": 48, "N 2p": 27, "O 2p": 9, "H 1s": 1, "the rest": 14}, "shares_of_the_highest_filled_state_percent": {"O 2p": 87, "Zn 3d": 6, "N 2p": 6, "the rest": 1}, "shares_of_the_lowest_empty_state_percent": {"C 2p": 49, "N 2p": 28, "O 2p": 8, "H 1s": 2, "the rest": 12}}, "structure": {"cell": {"a": 13.213, "b": 5.053, "c": 10.508, "beta": 97.06}, "sites": [["Zn", "4e", -0.0008, 0.1853, 0.1429], ["C", "4e", 0.3018, 0.194, 0.868], ["C", "4e", 0.3983, 0.69, 0.4629], ["P", "4e", 0.1268, 0.7008, 0.1189], ["O", "4e", 0.0411, 0.68, 0.6946], ["O", "4e", 0.1079, 0.0968, 0.5993], ["O", "4e", 0.1154, 0.6564, 0.4876], ["O", "4e", 0.2308, 0.7379, 0.6901], ["O", "4e", 0.4649, 0.688, 0.3893], ["N", "4e", 0.2173, 0.1673, 0.369], ["N", "4e", 0.3182, 0.5084, 0.4528], ["N", "4e", 0.3689, 0.2555, 0.7891], ["N", "4e", 0.395, 0.6396, 0.0593], ["H", "4e", 0.1725, 0.1929, 0.4402], ["H", "4e", 0.2088, 0.0042, 0.3105], ["H", "4e", 0.2557, 0.5565, 0.4966], ["H", "4e", 0.337, 0.651, 0.1158], ["H", "4e", 0.3567, 0.0817, 0.2336], ["H", "4e", 0.4332, 0.1465, 0.7914], ["H", "4e", 0.4462, 0.0116, 0.5719]], "relaxed_in": "r²SCAN+rVV10", "starting_structure": "a calculated one from the Materials Project"}, "ground_state": {"method": "r²SCAN+rVV10", "program": "our DFT code", "energy_above_hull_meV_per_atom": 14, "magnetic_order": "none"}, "notes_on_the_results": {"notes": ["What a shell has below the lowest energy that is counted, as in the 2s bands of N, O and F, is left out, so its count can be short. That limit may run through a band here, so the marks and centres of C 2p and H 1s may depend on it."]}, "run_times": {"this_property": ["Our DFT code, r²SCAN+rVV10 single point with density of states (80 atoms, 45 k-points, 330-point k-mesh for the density of states): 6.2 min on 16 vCPUs (AMD EPYC)."]}}